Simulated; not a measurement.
{"formula": "Ta2O3(TeO3)2", "space_group": "P2_1/c", "property": "point defect", "of": {"defect": "O vacancy", "site": ["O", "4e", 0.2845, 0.065, 0.9104]}, "method": {"name": "DD-RSH-CAM supercell at one k-point, with the atoms held where r²SCAN left them after a search in PBEsol, and corrected for its size", "program": "VASP 6.6.1, with our DFT code for the band gap and the permittivities, and pydefect 0.10.1 for the correction", "known_error": "Seven anion vacancies' levels were 0.2 eV from measured ones on average."}, "notes": ["The remaining notes are on the crystal's structure and ground state.", "In a wide-gap oxide of Ti, V, Nb, Ta, Mo or W, the gap in r²SCAN is typically 0 to 15% below the measured edge of absorption, by our tests."], "caution": "Some of these results are doubtful; see the notes after them.", "values": {"host_band_gap_eV": 5.86, "stable_charges": [2, 0], "further_charges_may_be_stable": true, "transition_levels": [{"charges": "+2/0", "above_valence_band_eV": 3.61, "below_conduction_band_eV": 2.25}]}, "structure": {"cell": {"a": 7.155, "b": 7.557, "c": 14.731, "beta": 102.78}, "sites": [["Ta", "4e", 0.0538, 0.2011, 0.9329], ["Ta", "4e", 0.3671, 0.0042, 0.5986], ["Te", "4e", 0.1292, 0.6367, 0.8162], ["Te", "4e", 0.461, 0.064, 0.8338], ["O", "2a", 0, 0, 0], ["O", "2d", 0.5, 0, 0.5], ["O", "4e", 0.0946, 0.5923, 0.6886], ["O", "4e", 0.1142, 0.0977, 0.3531], ["O", "4e", 0.1751, 0.6705, 0.0526], ["O", "4e", 0.2076, 0.196, 0.5439], ["O", "4e", 0.2771, 0.0487, 0.7202], ["O", "4e", 0.2845, 0.065, 0.9104], ["O", "4e", 0.3986, 0.657, 0.8327], ["O", "4e", 0.4803, 0.1914, 0.3284]], "relaxed_in": "r²SCAN", "starting_structure": "a measured one from the Crystallography Open Database"}, "ground_state": {"method": "r²SCAN", "program": "our DFT code", "energy_above_hull_meV_per_atom": 0, "magnetic_order": "none"}, "notes_on_the_results": {"notes": ["Charges from +2 to 0 were calculated, in a supercell of 104 atoms whose images lie 10.4 Å apart. There, at one mean-value k-point, away from Γ, VASP relaxed nine defect structures with PBEsol, and then, with r²SCAN, the best at each charge that the defect held. A relaxation stops, often at its first step in the second functional, once it is predicted to gain under 4 meV more in the first or 8 meV in the second, and that gain is counted. One that runs out of steps may have up to 50 meV left. The size correction (after Kumagai and Oba) uses a static permittivity of 20 to 27 by axis. Of three sites it is on the one that is lowest at a charge of +2, by 0.91 and 0.94 eV in PBEsol. Its other charges were started only there, and on another site its levels may differ. Of the ten sites that O has, only three were calculated.", "VASP then ran DD-RSH-CAM on three of the defect's structures and on the perfect cell, with the atoms held. Those are the states that were stable in r²SCAN or might become so, and the hybrid hasn't tested any other charge. The valence-band top is the perfect cell's highest level, moved by r²SCAN's step from its k-point to the true top, and the gap of 5.9 eV is DD-RSH-CAM's by our DFT code. These values leave out spin–orbit coupling, which narrows the ground state's gap by 0.10 eV. DD-RSH-CAM's share of exact exchange falls from 100% at short range to 23% at long range, which is the inverse of the crystal's electronic permittivity, and is half way between at 0.4 Å. Where a band edge is made of d levels whose shell isn't full, DD-RSH-CAM's gap can be far too wide: by 1 to 3 eV in the monoxides from MnO to NiO (Liu et al., 2020, J. Phys.: Condens. Matter 32, 015502). In our tests it is 0.7 eV too wide in TiO₂, whose shell is empty, and in LiCoO₂, whose cobalt has no moment, it is 6.5 eV where HSE06 gives 4.2.", "As the Fermi level rises through the gap, the defect's charge goes from +2 to 0. (+2/0) lies 3.61 eV above the valence-band top and 2.25 eV below the conduction-band bottom. It takes more than one electron at once (negative U), and there the charge +1 lies 0.38 eV higher. No negative state was found to be stable in the gap.", "Counting from the valence-band top, the study from r²SCAN's energies, in HSE06's gap of 4.7 eV, has (+2/0) at 2.76 eV. That puts (+2/0) 1.92 eV below HSE06's conduction-band bottom.", "At a charge of +2, its nearest Te (at first 1.87 Å away) moves about 0.9 Å outwards, and its nearest Ta (at first 2.03 Å away) moves about 0.3 Å outwards. At a charge of 0, its nearest Te (at first 1.87 Å away) moves about 0.5 Å inwards, and its nearest Ta (at first 2.03 Å away) moves about 0.15 Å outwards.", "At a charge of 0, DD-RSH-CAM leaves a force of 1.1 eV/Å, net of any in the perfect cell, on an atom, so that state might gain up to some tenths of an eV by relaxing.", "No run was made at a negative charge, since the search stops where PBEsol shows no level of the defect's own for more electrons, so such a state isn't ruled out."]}, "run_times": {"this_property": ["Our DFT code, r²SCAN DFPT permittivity and Born charges with their ground state (52 atoms, 18 k-points, further k-points of its own for the field's response): 6 s on one H100 GPU.", "Our DFT code, RPA@r²SCAN dielectric matrix at one q-point with its ground state (52 atoms, 2 k-points, 3,240 empty bands, 100 eV screening cutoff): 9.8 min on 16 vCPUs (Intel Xeon).", "Our DFT code, DD-RSH-CAM single point (52 atoms, 8 k-points): 5.1 min on 32 vCPUs (Intel Xeon).", "Our DFT code, DD-RSH-CAM's screened stand-in single point with band energies (52 atoms, 8 k-points, bands at 2 k-points): 5.0 min on 32 vCPUs (Intel Xeon).", "Our DFT code, r²SCAN single point (52 atoms, 18 k-points): 15 s on 16 vCPUs (Intel Xeon).", "Our DFT code, HSE06 single point with band energies (52 atoms, 8 k-points, bands at 2 k-points): 2.1 min on 32 vCPUs (AMD EPYC).", "Our DFT code, r²SCAN single point with band energies (52 atoms, 24 k-points, bands at 4 k-points): 11 s on 16 vCPUs (AMD EPYC).", "Our DFT code, r²SCAN DFPT Γ-point phonons, permittivity and Born charges with their ground state (52 atoms, 18 k-points, further k-points of its own for the field's response): 2.8 min on 16 vCPUs (AMD EPYC).", "pydefect, finite-size charge corrections, 10 runs: 2 to 3 s each on 4 vCPUs, summing to 24 s.", "Its runs, timed or not, include those on the perfect crystal, and the semilocal search for the defect's structures."]}}